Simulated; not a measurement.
{"step": "H in the O vacancy → the vacancy + H on a nearby anion, in a cell of charge +1", "site": "a vacancy of O", "place": "0.2 Å into the monoclinic ZrO₂ from interface 1, monoclinic ZrO₂(001) under amorphous SiO₂", "stack": "monoclinic ZrO₂(001) on amorphous SiO₂", "series": ["the reactions of one O vacancy (at O227, a vacancy of O) in a stack of monoclinic ZrO₂(001) on amorphous SiO₂, by the reagent", "H in the O vacancy → the vacancy + H on a nearby anion, in a cell of charge +1, at the vacancy that O227 leaves in a stack of monoclinic HfO₂(001) on amorphous SiO₂, and in stacks of the same bonding, by the share of Zr among Hf and Zr"], "model": "The clean cell has 267 atoms and is 11.6 × 11.7 Å in the plane. It repeats 13 Å of monoclinic ZrO₂ and 14 Å of amorphous SiO₂, with no vacuum. The periodic stack has 13 Å of monoclinic ZrO₂(001), at its own lattice, and 14 Å of amorphous SiO₂, with two abrupt interfaces and no hydrogen. The glass was melted and quenched between the crystal's faces, with springs to keep the crystal whole, on the learned potential NEP89, and then annealed on the learned potential PET-MAD, while a restraint kept the layers from polarising along the normal. This one was chosen from 8 that r²SCAN relaxed, by their energies, gaps, built-in fields and odd coordinations. It was made with Hf, of which Zr then replaced all. r²SCAN aged it by keeping whichever of 419 local disturbances lowered it, and relaxed its atoms and its period. It is one model of many possible local structures.", "method": "Plane-wave PAW DFT in our DFT code, with waves that fade out about a cutoff of 510 eV and end at 561, the one k-point (¼, ¼, ¼) and 0.01 eV of Gaussian smearing. A model of springs sketched routes for this step, with its possible partners and the sides from which they meet. A learned potential followed those, and proposed 4 routes. The meta-GGA r²SCAN took a single point at each one's top, and relaxed the ends of the lowest 2, with all atoms free in a fixed lattice. It ran a climbing-image nudged elastic band of five inner images on 2 of them, and the one with about the lowest top is given, with a preference for the named bonds and for low ends. The screened hybrid HSE06 then relaxed that route's ends and band again. The values in the double range-separated hybrid HISS are single points on HSE06's structures. A charge's periodic images are removed by this study's own solution of Komsa and Pasquarello's model for layered dielectrics. A band edge is the bulk's in the same functional, lined up by the potential in its layer. Every functional's start, top and end were solved with a search for lower electronic states. This is one step at one site of one model, and another mechanism can be lower. The energies have no vibrations, tunnelling or temperature.", "known_errors": "Against 10 measured activation energies of H₂'s reaction with dangling bonds and of the H's loss, with zero-point terms, HSE06 was 0.35 eV off on average (16% of their size). That missed our marks, but beat predicting no change between like cases. The others' mean misses were: HISS 0.36 eV (17%), r²SCAN 0.39 eV (18%). At the Si and Ge of a channel, its barriers counted from H₂ in the gas were on average 0.33 eV too low (21%), and its energies to free an H atom 0.48 eV too high (18%). Some of the measured barriers count from H₂ dissolved in the oxide, which could move that first error by 0.1 eV (6%) either way. Those are all in Si, SiGe, SiC or SiO₂, and no other material's, passivant's or step's energy was checked. In 162 cases drawn at random, a wider search from another seed found a top over 0.1 eV lower in r²SCAN for 11, by up to 1.05 eV (65% of its barrier). In 124 cases, VASP's r²SCAN barrier on the same structures differed by 0.01 eV on average (0.9%).", "conventions": "The reaction energy is the end's less the start's. Each is this route's own local minimum, with the reactants or the products side by side, and their lowest form can lie well under it. Atoms keep their numbers in the clean stack, but for added ones and the site's own H, which follow those, and z runs across the layers. Each near atom is given in one periodic image, so a bond may cross the cell's edge. An IAO charge is an atom's charge in our DFT code's intrinsic atomic orbitals. This thin cell's gap is wider than the bulk's, so it can hold a carrier on atoms that it would leave in a thick layer.", "bonds_in_HSE06": {"broken": ["Si152–H268"], "formed": ["Zr46–Si152", "O122–H268"]}, "barrier_eV": {"HSE06": 2.44, "HISS": 2.67, "r²SCAN": 2.44}, "reverse_barrier_eV": {"HSE06": 0.64, "HISS": 0.72, "r²SCAN": 0.61}, "reaction_energy_eV": {"HSE06": 1.79, "HISS": 1.95, "r²SCAN": 1.83}, "agreement_of_the_functionals": {"spread_of_the_barrier": "0.23 eV, or 9% of HSE06's barrier", "all_give_the_reaction_energy_one_sign": true}, "paths": {"HSE06": {"distance_along_it_angstrom": [0.0, 0.7, 1.55, 2.26, 2.85, 3.57, 4.19], "uncorrected_energy_eV": [0.0, 0.07, 0.97, 2.45, 2.27, 1.98, 1.82], "lengths_angstrom": {"Zr46–Si152": [3.63, 3.52, 3.45, 3.31, 3.23, 3.14, 3.06], "Zr46–H268": [2.47, 2.29, 2.06, 2.02, 2.2, 2.43, 2.62], "O122–H268": [2.94, 2.68, 1.96, 1.18, 0.99, 0.96, 0.97], "Si152–H268": [1.47, 1.47, 1.48, 1.82, 2.11, 2.57, 3.1]}}, "r²SCAN": {"distance_along_it_angstrom": [0.0, 0.74, 1.55, 2.28, 2.93, 3.5, 4.16], "uncorrected_energy_eV": [0.0, 0.09, 0.98, 2.46, 2.27, 2.04, 1.85], "lengths_angstrom": {"Zr46–Si152": [3.6, 3.5, 3.44, 3.3, 3.2, 3.15, 3.07], "Zr46–H268": [2.42, 2.24, 2.03, 2.01, 2.23, 2.41, 2.6], "O122–H268": [2.94, 2.65, 1.97, 1.17, 0.99, 0.97, 0.97], "Si152–H268": [1.47, 1.47, 1.48, 1.84, 2.16, 2.56, 3.11]}}}, "hydrogen's_vibrations_in_r²SCAN": {"moving_atoms_with_all_others_held": ["H268"], "harmonic_modes_per_cm": {"start": [744, 897, 2261], "top": ["747i", 740, 1776], "end": [626, 738, 3561]}, "zero_point_energy_to_add_eV": {"barrier": {"H": -0.086, "D": -0.061}, "reverse_barrier": {"H": -0.149, "D": -0.106}, "reaction_energy": {"H": 0.063, "D": 0.045}}}, "rates": {"about": "Estimates as (kT/h) exp(−barrier/kT), with any zero-point term above, and with no entropy or tunnelling. They are for atoms that already lie as at that end, so the supply of a reactant isn't in them. A barrier under 0.15 eV has none, nor has a path with no top between its ends, or an end that is held or that lies over a dip. The isotope ratio is from the harmonic partition functions of the modes above. An error of 0.1 eV is a factor of 18 at 125 °C, and of 6 at 400 °C.", "forward at 125 °C": {"log10_per_second": {"HSE06": -16.9, "HISS": -19.8, "r²SCAN": -16.9}, "spread_in_decades": 2.9, "rate_over_that_with_D_for_every_moving_H": 2.2}, "forward at 400 °C": {"log10_per_second": {"HSE06": -4.5, "HISS": -6.2, "r²SCAN": -4.5}, "spread_in_decades": 1.7, "rate_over_that_with_D_for_every_moving_H": 1.7}, "reverse at 125 °C": {"log10_per_second": {"HSE06": 6.7, "HISS": 5.7, "r²SCAN": 7.1}, "spread_in_decades": 1.4, "rate_over_that_with_D_for_every_moving_H": 4.0}, "reverse at 400 °C": {"log10_per_second": {"HSE06": 9.5, "HISS": 8.9, "r²SCAN": 9.7}, "spread_in_decades": 0.8, "rate_over_that_with_D_for_every_moving_H": 2.5}}, "electrons_in_HSE06": {"gap of monoclinic ZrO₂, eV": 5.21, "start": {"iao_charges": {"H268": -0.2, "Si152": 1.56, "Zr46": 1.55, "Zr41": 1.6, "O122": -0.78}}, "top": {"iao_charges": {"H268": 0.17, "Si152": 1.18, "Zr46": 1.5, "Zr41": 1.6, "O122": -0.78}, "localised orbitals over the valence edge of monoclinic ZrO₂": [{"eV": 1.05, "spin": "both", "filling": 1.0, "largest_shares": {"Si152": 0.27, "H268": 0.22, "O122": 0.13, "O145": 0.08}}]}, "end": {"iao_charges": {"H268": 0.36, "Si152": 1.02, "Zr46": 1.46, "Zr41": 1.59, "O122": -0.73}, "localised orbitals over the valence edge of monoclinic ZrO₂": [{"eV": 1.45, "spin": "both", "filling": 1.0, "largest_shares": {"Si152": 0.47, "Zr46": 0.14, "O145": 0.09}}]}}, "ends_in_HSE06": {"start": [{"atom": "H268", "bonds_angstrom": {"Si152": 1.468, "Zr46": 2.469}, "bond_angles_degrees": [132.7]}, {"atom": "Si152", "bonds_angstrom": {"H268": 1.468, "O237": 1.614, "O145": 1.62, "O233": 1.646}, "bond_angles_degrees": [93.8, 109.5, 110.4, 110.6, 114.3, 117.2]}, {"atom": "Zr46", "bonds_angstrom": {"O249": 1.893, "O122": 1.988, "O149": 2.081, "O106": 2.083, "O118": 2.139, "H268": 2.469}}, {"atom": "Zr41", "bonds_angstrom": {"O265": 2.008, "O105": 2.025, "O130": 2.05, "O145": 2.106, "O94": 2.108, "O116": 2.188}}, {"atom": "O122", "bonds_angstrom": {"Zr46": 1.988, "Zr42": 2.08, "Zr36": 2.225}, "bond_angles_degrees": [100.3, 101.7, 149.6]}], "end": [{"atom": "H268", "bonds_angstrom": {"O122": 0.966}}, {"atom": "Si152", "bonds_angstrom": {"O237": 1.67, "O145": 1.697, "O233": 1.738, "Zr46": 3.065}, "bond_angles_degrees": [87.7, 99.8, 103.9, 106.5, 107.3, 139.6]}, {"atom": "Zr46", "bonds_angstrom": {"O249": 1.882, "O149": 2.032, "O118": 2.135, "O122": 2.145, "O106": 2.26, "Si152": 3.065}}, {"atom": "Zr41", "bonds_angstrom": {"O265": 2.014, "O105": 2.049, "O130": 2.061, "O145": 2.08, "O94": 2.111, "O116": 2.197}}, {"atom": "O122", "bonds_angstrom": {"H268": 0.966, "Zr46": 2.145, "Zr42": 2.194, "Zr36": 2.282}, "bond_angles_degrees": [92.7, 98.3, 102.8, 104.9, 108.4, 141.9]}]}, "near_atoms_in_HSE06_angstrom": {"start": {"H268": [0.7, 0.71, 1.36], "O122": [0.02, -0.64, -1.16], "Si152": [-0.61, 1.35, 1.49], "Zr46": [1.88, -0.29, -0.56], "O233": [-1.75, 0.5, 0.66], "Zr42": [-1.93, -1.2, -0.71], "O145": [-0.69, 2.64, 0.51], "O249": [2.05, -1.95, 0.35], "O109": [-2.21, 0.79, -2.06], "O241": [-1.43, -2.85, 0.1], "O149": [3.06, 0.55, 0.93], "O237": [-0.93, 1.68, 3.04], "O211": [1.74, -0.76, 2.84], "Zr48": [-2.65, 2.13, -0.53], "O106": [2.31, -1.53, -2.18], "O94": [0.82, 2.35, -2.43], "Zr36": [0.4, -1.8, -3.02], "O92": [-1.57, -2.12, -2.58], "O118": [3.17, 0.89, -1.79], "O88": [-0.02, 0.01, -3.83], "Zr41": [0.41, 3.75, -0.9], "Si161": [3.2, -0.4, 2.22], "Zr32": [-0.91, 1.83, -3.45], "O117": [0.75, -3.79, -1.61], "O130": [2.44, 3.87, -1.13]}, "top, those over 0.1 Å from the start": {"H268": [0.0, 0.0, 0.0], "O122": [-0.04, -0.62, -1.0], "Si152": [-0.48, 1.17, 1.31], "Zr46": [1.95, -0.23, -0.45], "O233": [-1.89, 0.49, 0.6], "Zr42": [-2.07, -1.22, -0.7], "O149": [3.13, 0.6, 1.01], "O237": [-0.78, 1.49, 2.9]}, "end, those over 0.1 Å from the start": {"H268": [-0.38, 0.2, -1.65], "Si152": [-0.35, 1.21, 1.28], "Zr46": [1.87, -0.14, -0.35], "O233": [-1.75, 0.46, 0.55], "Zr42": [-2.07, -1.24, -0.66], "O249": [1.97, -1.88, 0.37], "O149": [3.17, 0.58, 1.02], "O237": [-0.75, 1.51, 2.87], "O106": [2.23, -1.48, -2.14], "Si161": [3.25, -0.38, 2.31]}}, "other_routes_in_r²SCAN": ["Its top lies 0.77 eV under the given one's, and in it Si161–O249 also forms."], "run_times": ["r²SCAN relaxation in our DFT code (267 atoms): 86 s on 16 vCPUs (AMD EPYC).", "r²SCAN single point with a search for lower states in our DFT code, 4 runs (267 atoms): 264 to 633 s each on 16 vCPUs (AMD EPYC, Intel Xeon).", "sketches of the reaction's routes from a model of springs, 2 runs: 6 to 7 s each on 2 vCPUs (AMD EPYC).", "searches for saddles and their ends with a learned potential, and not DFT, 2 runs (267 atoms): 37 to 43 s each on one shared H100.", "r²SCAN single point in our DFT code, 14 runs (267 atoms): 51 to 324 s each on 16 vCPUs (AMD EPYC, Intel Xeon).", "r²SCAN relaxation of a reaction's end in our DFT code, 19 runs (267 atoms): 116 to 1,520 s each on 16 vCPUs (AMD EPYC, AMD EPYC 9755, Intel Xeon).", "r²SCAN elastic band in our DFT code, 2 runs (267 atoms): 1,645 to 2,778 s each on 16 vCPUs (Intel Xeon).", "HSE06 relaxation in our DFT code (267 atoms): 598 s on 16 vCPUs (AMD EPYC).", "HSE06 single point with a search for lower states in our DFT code (267 atoms): 864 s on 32 vCPUs (AMD EPYC).", "HSE06 relaxation of a reaction's end in our DFT code, 2 runs (267 atoms): 20 to 27 s each on one H100.", "HSE06 elastic band in our DFT code (267 atoms): 106 s on one H100.", "HSE06 single point with a search for lower states in our DFT code, 3 runs (267 atoms): 48 to 49 s each on one H100.", "HISS single point with a search for lower states in our DFT code, 4 runs (267 atoms): 72 to 105 s each on one H100.", "r²SCAN displacements of hydrogen in our DFT code, 3 runs (267 atoms): 214 to 269 s each on 16 vCPUs (AMD EPYC).", "search of the reaction's routes with the learned potential PET-MAD (267 atoms): 877 s on 16 vCPUs (Intel Xeon).", "r²SCAN relaxation of a reaction's end in our DFT code, 2 runs (267 atoms): 14 s each on one H100.", "r²SCAN elastic band in our DFT code, 2 runs (267 atoms): 41 to 76 s each on one H100."]}